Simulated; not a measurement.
{"formula": "CaY2Bi2", "space_group": "P4/mbm", "property": "optical response and colour of a metal", "method": {"name": "r²SCAN+rVV10", "program": "dft", "known_error": "In our tests on 21 metals, its reflectance near 633 nm missed the measured one by 4 percentage points in the median, but by 19 to 28 in copper, TiN and AuAl₂, and in an earlier test by 38 in VN."}, "notes": ["The spectrum is that of independent particles, without local fields or spin–orbit coupling. The free electrons' damping isn't calculated, but taken as 0.1 eV. The transitions between bands are smeared by 0.1 eV, and their lifetimes, which would smooth peaks and dips, are left out.", "A reflectance is a flat surface's at normal incidence, and the colour is that of its mirror reflection in daylight. They and ε are means over polarisations. The film is free-standing and has that mean ε, and the sunlight is AM1.5G. The sphere is far smaller than the wavelength, and a value for a range is a mean over photon energy. The dip is the lowest clear local minimum from 390 to 750 nm, and its place is only rough."], "caution": "Some of these results are doubtful; see the notes after them.", "structure": {"cell": {"a": 8.442, "c": 4.23}, "sites": [["Ca", "2a", 0, 0, 0], ["Y", "4h", 0.1526, 0.6526, 0.5], ["Bi", "4g", 0.3496, 0.8496, 0]], "relaxed_in": "r²SCAN+rVV10", "starting_structure": "a calculated one from the Alexandria database"}, "values": {"unscreened_plasma_energy_of_free_electrons_eV": null, "polarisation_of_plasmon_and_onset": "none, as they are those of the mean ε", "lowest_plasmon_eV": null, "interband_onset_eV": null, "reflectance_percent": {"450 nm": 39, "550 nm": 39, "633 nm": 40, "650 nm": 41}, "permittivity_at_633_nm": {"ε1": 6.7, "ε2": 12}, "dip_in_reflectance": {"wavelength_nm": 510, "reflectance_percent": 35}, "interband_ε2": {"0.5 eV": 23, "0.75 eV": 20, "1 eV": 17, "1.25 eV": 19, "1.5 eV": 14, "2 eV": 12, "3 eV": 13, "5 eV": 8.6}, "colour_CIELAB": {"L*": 68, "a*": 3, "b*": -1, "C*": 3}, "sunlight_absorbed_by_an_opaque_piece_percent": 57, "daylight_through_a_10_nm_film_percent": 36, "width_of_hyperbolic_range_eV": 0.0, "absorption_of_a_small_sphere_in_water_um2_per_um3": {"400 to 700 nm": 13, "700 to 1350 nm": 5.8}, "mean_interband_ε2_from_800_to_2500_nm": 19}, "ground_state": {"method": "r²SCAN+rVV10", "program": "dft", "energy_above_hull_meV_per_atom": 74, "magnetic_order": "none"}, "notes_on_the_results": {"notes": ["In this method it is a semimetal, whose few free carriers depend on how the Fermi level is smeared. Their plasma energy comes out about 1.4 eV (1.5 across c and 1.3 along c), which is too rough to count as a value, and the plasmon gets none either.", "Up to 8 eV, the mean ε₂ of the transitions between bands has a local peak of 14 at 3.8 eV. It is already over 1 at 0.3 eV, the lowest energy that is looked at, so no onset is given.", "At 633 nm, depending on the polarisation, it reflects 39% across c and 42% along c, a contrast of 3 points.", "The absorption of a small sphere of it in water has no strong, clear peak between 0.5 and 5 eV, but rises to 62 μm² per μm³ by 5 eV. The sphere's plasmon needs ε₁ near −3.5 and a small ε₂.", "From 3.93 eV to 4.03 eV, ε₁ is negative for one polarisation and positive for another. But to count as hyperbolic it has to be larger in size than ε₂ in both, and no such range is 0.05 eV wide. Within that stretch it comes nearest at 3.98 eV, where ε is −0.83 + 14i across c and 1.0 + 15i along c."]}, "run_times": {"this_property": ["r²SCAN+rVV10 single point with independent-particle optics (10 atoms, 192 k-points, 96-point k-mesh for the optics, 176 bands, k·p interpolation between the k-points): 2.0 min on 4 vCPUs (AMD EPYC)."]}}